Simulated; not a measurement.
{"formula": "V6MnRu", "space_group": "Amm2", "property": "magnetic ordering temperature, exchange couplings and magnons", "method": {"name": "r²SCAN linear response, with a classical Monte Carlo", "program": "The DFT code and UppASD 6.0.2"}, "notes": ["The spins are turned slightly, with all the electrons free to relax, and the energy is mapped on E = −Σ J e·e over pairs of unit vectors, so a positive J favours parallel spins.", "The model leaves out anisotropy, which can hold a collinear order against a small gain.", "The Curie–Weiss temperature is much rougher than an ordering temperature, and can have the wrong sign where couplings compete.", "A coupling's neighbours are the number of such pairs that an atom of its first site has, on average.", "An element's sites are numbered as they come in the structure.", "The remaining notes are on the crystal's structure and ground state.", "r²SCAN can give a metal moments that are too large, or that the real one lacks, and can choose the wrong order."], "values": {"curie_temperature_K": null, "mean_field_temperature_K": null, "curie_weiss_temperature_K": -930, "model_keeps_the_order": false, "magnon_bandwidth_meV": null, "mean_spins_with_what_they_induce_μB": {"V1": 0.36, "V2": 0.33, "V3": 0.47, "V4": 0.46, "Mn": 1.22}, "chief_couplings": [{"pair": "V1–V3", "distance_Å": 2.52, "neighbours": 2, "spins": "opposed", "J_meV": -6.4}, {"pair": "V3–Mn", "distance_Å": 2.52, "neighbours": 1, "spins": "opposed", "J_meV": -39.1}, {"pair": "V3–Mn", "distance_Å": 2.58, "neighbours": 1, "spins": "opposed", "J_meV": -30.3}, {"pair": "V2–V3", "distance_Å": 2.55, "neighbours": 4, "spins": "opposed", "J_meV": -3.1}, {"pair": "V2–V4", "distance_Å": 2.55, "neighbours": 4, "spins": "opposed", "J_meV": -4.8}, {"pair": "V4–Mn", "distance_Å": 2.55, "neighbours": 2, "spins": "opposed", "J_meV": -33.4}, {"pair": "V1–V4", "distance_Å": 2.57, "neighbours": 4, "spins": "opposed", "J_meV": -3.6}, {"pair": "Mn–Mn", "distance_Å": 4.18, "neighbours": 2, "spins": "parallel", "J_meV": -16.6}, {"pair": "Mn–Mn", "distance_Å": 5.11, "neighbours": 4, "spins": "parallel", "J_meV": -9.6}]}, "structure": {"cell": {"a": 4.175, "b": 5.937, "c": 8.308}, "sites": [["V", "2a", 0, 0, 0], ["V", "2b", 0.5, 0, 0.244], ["V", "4d", 0, 0.2474, 0.2461], ["V", "4e", 0.5, 0.2476, 0.4959], ["Mn", "2a", 0, 0, 0.4933], ["Ru", "2b", 0.5, 0, 0.7456]], "relaxed_in": "r²SCAN", "starting_structure": "a calculated one from the Alexandria database"}, "ground_state": {"method": "r²SCAN", "program": "dft", "energy_above_hull_meV_per_atom": 41, "magnetic_order": "ferrimagnetic"}, "notes_on_the_results": {"notes": ["In this calculation it is a metal. The moment on Ru (0.14 μB) counts as induced, and not as a spin. Induced moments are by Hirshfeld's partitioning.", "All of one atom's couplings add up to: V1 +16.3, V2 +14.3, V3 +63.3, V4 +58.3, Mn +213 meV. In such a sum each counts as positive where it favours this order. The model fades them out between 12 and 24 Å, and each sum is of the faded ones, though the chief couplings are given whole. In the model, parallel spins lie 117 meV per spin above this order, with the structure held.", "Cooled in UppASD, the model ends in a spiral or canted state, 1.0 meV per spin below this order. That gain is 2.9% of the cooled state's energy. In that state the V3–Mn pairs at 2.52 Å that are opposed in this order have a mean cosine of −0.80, and the Mn–Mn pairs at 5.11 Å that are parallel in this order have a mean cosine of +0.29.", "In a classical Monte Carlo (UppASD) the cooled state orders at 103 K, against 411 K in mean field. Since that state isn't the collinear order that was calculated, neither of its temperatures is given as a value. Couplings from small turns may not hold so far from the calculated order, so they suggest only that turning some spins would lower it. Pairs with the small moments of V1, V2, V3 and V4 carry 92% of the couplings. Such moments change their size as they turn, which the model leaves out, so the temperatures are rough.", "The response is on a k-mesh of 1,000 points, with a smearing of 0.1 eV.", "A metal's distant couplings converge slowly. In our test on 142 metals of up to 16 atoms, by the force theorem, a k-mesh 1.5 times as fine, with the couplings faded out by 36 Å, changed the mean-field temperature by a median 1%. It changed those stiffnesses and magnon speeds that we would give as values by a median 3%, and one in ten by over 14%, and it reversed the order's stability against small turns in 9 of the metals."]}, "run_times": {"this_property": ["r²SCAN single point (8 atoms, 160 k-points, spin-polarised, light settings): 24 s on 4 vCPUs (AMD EPYC).", "r²SCAN single point with exchange couplings (8 atoms, 1,000 k-points, spin-polarised): 42 min on 8 vCPUs (Intel Xeon).", "UppASD, classical Heisenberg Monte Carlo temperature scan with the model's ground state (7 spins and 13,879 couplings per cell, supercells of some thousands of spins): 17 min on 4 vCPUs (Intel Xeon).", "Together these used 6.7 vCPU-hours."]}}